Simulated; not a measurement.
{"material": "amorphous SiO₂/largely crystalline HfO₂ with an oxide layer of 50% Dy and 50% Sr", "family": "dipole layers between amorphous silica and largely crystalline hafnia", "design": {"dopant": "Dy", "codopant": "Sr", "share": 50}, "added_cations_1e14_per_cm2": {"Dy": 3.63, "Sr": 3.63}, "method": "Learned potentials made this structure. NEP89 quenched the two films, and PET-MAD relaxed them, and then, with every mass set to 25 u, melted the middle of the stack at 5000 K, held it at 3200 K for 4.5 ps, cooled it to 1400 K in 9 ps and then to 100 K, and relaxed it. r²SCAN in our DFT code at 500 eV (PAW, Γ point, dipole correction) then relaxed it for up to 12 steps, towards 0.12 eV/Å. Atoms tagged 0 stayed where the potentials put them, and those tagged 2 moved as one body. The undoped stacks' and crystalline oxides' values were calculated beforehand in our DFT code, with the same PAW files. A threshold shift is the vacuum step of a blank, which is the same stack with a layer of HfO₂, less this stack's. The learned potential is poor for open 4f shells, so it melted Y in place of Dy, and only the DFT relaxation tells the two apart. There Dy is trivalent, with its 4f electrons held in the core, so their levels are left out of the gap.", "check_against_measurements": "This method missed its check: for six elements, differences between mean shifts were 0.32 V off, where 0.25 was allowed and predicting no change gives 0.44. That supports a large change's direction, and not its size. The other quantities are unchecked. Measured with Dy alone, in other stacks: about −0.25 V from a 1 nm cap, of which an unknown share reached the interface (Van Elshocht et al., Journal of Vacuum Science and Technology B 27, 209, 2009). Measured with Sr alone, in other stacks: the most negative of five caps of unknown dose (Kirsch et al., Applied Physics Letters, 2008), whose shifts were 0.25 to 0.6 V in size (Sivasubramani et al., VLSI Symposium 2007).", "limits": "There is no silicon channel, gate metal or fixed charge, and the layer was put at the interface by hand. The potentials have no explicit long-range electrostatics. PET-MAD's energies favour large dipoles more than r²SCAN's do, so it probably exaggerates differences between layers. The slab's free faces can set its gap. The melt's height is fixed by an assumed volume for each oxide, which the added thickness mostly repeats.", "note": "This is one small glass. Its step scatters from glass to glass by 0.6 to 1.2 V, depending on the layer, so only the mean of many is a prediction. A state's shares are as our DFT code divides it among the atoms, and another division would give other shares.", "caution": "Some of these results are doubtful; see the notes after them.", "zero_of_the_shifts": "The blank only adds HfO₂ to HfO₂, which should shift nothing, yet its vacuum step lies 0.26 ± 0.05 V from that of the stack with no layer, for an unknown cause. So the zero of these shifts is unsure by about that much, and those from the blank were mostly more negative than the measured ones.", "threshold_shift_of_all_cells_V": {"mean": -0.905, "standard_error": 0.085, "cells": 127, "mean_from_the_stack_with_no_layer": -0.65}, "r2SCAN": {"vacuum_step_hafnia_less_silica_eV": -1.521, "slab_gap_eV": 4.044, "highest_filled_state_shares": {"Si": 0.02, "O": 0.96, "Hf": 0.01, "Sr": 0.01, "Dy": 0.0}, "lowest_empty_state_shares": {"Si": 0.0, "O": 0.39, "Hf": 0.61, "Sr": 0.0, "Dy": 0.0}, "threshold_shift_V": 0.102, "largest_force_left_eV_per_angstrom": 0.11, "dopants": {"Dy": {"effective_coordination_number": 5.63, "oxygen_bond_angstrom": 2.295, "share_of_its_oxygens_on_Si": 0.76, "share_of_its_oxygens_on_Hf": 0.38}, "Sr": {"effective_coordination_number": 5.23, "oxygen_bond_angstrom": 2.513, "share_of_its_oxygens_on_Si": 0.52, "share_of_its_oxygens_on_Hf": 0.52}}, "Si_O_Si_bridges": 40, "oxygens_on_one_Si": 16, "O_O_bonds": 0}, "structure_from_the_learned_potentials": {"cell_angstrom": [10.5, 10.5, 29.0], "elements": "Si O O Si Si Si Si O O Si Si O Si O O O O O O Si O O Si O O O O Si O Si O Si O O O O O O Si O O O Si O Si O Si Si O Si O Si Si O O Si O O O O O O O Si O Si O O O O O O O O O Hf Hf Hf O O O Hf O Hf O Hf O Hf Hf Hf O O O Hf O O Hf Hf O O Hf Hf O O O Hf O O Hf O O Hf O O O O O Hf Hf O O Hf O O Hf O O Hf Hf O O O O O O O O O O O Hf O O O O O O Sr Dy O Dy Sr O Dy O O Sr O O Dy Sr O", "tags": "000110000011010101110110011001011111011101001111100011011110010010101010121212222212222122112112112121211122111211212122112212222111211211211122111111111111111111", "positions_angstrom": [[0.76, 0.581, 5.902], [4.452, 4.374, 8.068], [8.65, 3.185, 6.791], [6.609, 7.056, 15.511], [9.654, 4.839, 10.535], [4.683, 7.5, 6.601], [5.706, 1.906, 5.994], [0.191, 9.733, 6.608], [2.17, 0.05, 5.249], [8.631, 1.666, 6.202], [6.314, 9.947, 10.958], [2.572, 5.801, 9.172], [9.533, 9.768, 7.751], [1.926, 4.165, 12.97], [4.379, 6.017, 5.988], [10.303, 3.639, 11.385], [1.183, 1.844, 6.827], [10.167, 8.447, 11.421], [8.254, 5.118, 11.422], [10.038, 0.612, 13.373], [5.341, 3.475, 5.73], [5.65, 10.189, 9.479], [7.285, 4.528, 12.698], [3.704, 10.429, 7.504], [3.813, 7.754, 7.957], [5.741, 1.636, 14.183], [0.101, 6.133, 10.58], [9.352, 4.511, 7.395], [2.787, 3.875, 6.091], [2.249, 4.565, 14.573], [4.206, 8.718, 5.611], [0.999, 3.062, 12.258], [9.994, 9.982, 9.306], [9.768, 7.418, 17.996], [8.872, 0.978, 14.423], [6.417, 3.268, 12.124], [7.197, 1.58, 5.451], [5.582, 8.899, 11.936], [3.227, 4.356, 9.122], [6.476, 5.537, 16.298], [8.646, 0.603, 7.444], [3.707, 3.801, 10.561], [1.56, 3.396, 7.038], [2.054, 3.38, 8.584], [3.262, 7.249, 9.415], [6.448, 8.261, 16.651], [0.922, 7.455, 11.067], [3.395, 2.244, 10.892], [4.344, 7.077, 10.604], [7.62, 7.162, 7.75], [9.89, 1.242, 5.209], [4.726, 0.668, 8.534], [5.797, 1.867, 12.603], [1.86, 2.045, 11.335], [8.622, 8.436, 7.747], [9.385, 9.7, 10.776], [7.184, 6.73, 9.2], [3.77, 1.404, 9.592], [6.634, 0.805, 11.732], [9.582, 4.357, 8.991], [0.354, 4.46, 6.759], [0.54, 9.996, 13.868], [4.675, 0.869, 5.274], [4.265, 4.461, 6.443], [9.526, 0.424, 11.822], [3.661, 10.243, 5.879], [1.934, 8.079, 9.934], [8.454, 5.859, 7.166], [1.72, 7.25, 12.432], [5.608, 1.663, 7.611], [7.922, 4.038, 14.101], [6.298, 7.531, 6.863], [4.312, 6.711, 17.828], [6.592, 1.704, 23.789], [5.125, 7.193, 14.847], [5.154, 1.703, 22.263], [6.39, 1.793, 18.414], [10.41, 5.199, 22.259], [6.267, 10.452, 21.976], [9.037, 5.197, 23.727], [3.741, 6.959, 21.784], [10.404, 1.703, 22.26], [1.733, 6.662, 19.083], [5.152, 8.704, 22.269], [3.739, 10.456, 21.781], [7.74, 10.452, 23.361], [8.999, 3.443, 21.776], [3.48, 7.102, 19.696], [7.742, 6.951, 23.362], [7.743, 3.448, 23.359], [0.916, 1.755, 16.222], [7.72, 10.449, 17.972], [3.781, 8.708, 23.741], [3.339, 7.792, 16.155], [7.142, 3.917, 18.946], [8.992, 6.953, 21.777], [3.695, 10.31, 19.522], [9.05, 10.47, 19.594], [1.34, 8.704, 23.788], [9.736, 5.226, 20.016], [2.49, 6.953, 23.366], [8.911, 3.381, 19.665], [6.276, 3.451, 21.968], [10.274, 1.775, 20.078], [0.14, 10.416, 18.256], [3.589, 3.263, 19.553], [1.026, 3.451, 21.968], [6.598, 5.199, 23.789], [0.878, 1.897, 18.153], [2.584, 1.39, 19.16], [7.943, 7.413, 14.709], [2.492, 3.451, 23.362], [4.833, 3.399, 17.912], [2.387, 8.876, 20.043], [1.019, 6.953, 21.975], [4.987, 8.642, 20.031], [1.017, 10.454, 21.975], [8.86, 7.115, 19.686], [2.488, 10.454, 23.365], [9.033, 8.703, 23.732], [6.995, 6.771, 18.927], [6.43, 8.891, 18.516], [3.783, 1.704, 23.738], [3.748, 3.45, 21.78], [5.836, 5.316, 18.248], [6.268, 6.954, 21.978], [1.346, 5.2, 23.788], [10.404, 8.704, 22.261], [5.159, 5.2, 22.265], [1.376, 7.614, 16.486], [9.722, 3.172, 17.787], [10.23, 8.686, 20.166], [8.989, 10.454, 21.774], [6.975, 2.254, 16.554], [4.938, 1.728, 20.106], [6.593, 8.702, 23.791], [1.89, 3.689, 18.671], [7.772, 8.894, 19.985], [1.34, 1.706, 23.79], [4.556, 5.188, 20.006], [1.036, 8.528, 18.392], [3.434, 3.537, 15.033], [3.786, 5.202, 23.733], [9.033, 1.698, 23.734], [0.747, 4.464, 15.256], [3.28, 8.988, 14.584], [4.224, 1.733, 12.175], [0.574, 5.36, 17.547], [6.562, 7.02, 11.112], [7.777, 1.626, 19.851], [3.852, 7.477, 13.031], [2.54, 0.832, 14.654], [2.773, 6.115, 14.695], [5.688, 3.535, 15.382], [3.017, 9.186, 17.684], [7.794, 9.232, 10.694], [7.036, 10.415, 15.456], [5.227, 0.076, 18.135], [6.191, 5.718, 12.795], [9.59, 2.866, 15.432], [0.062, 7.663, 14.381], [0.359, 2.104, 13.425]]}, "structure_after_r2SCAN": {"cell_angstrom": [10.5, 10.5, 29.0], "elements": "Si O O Si Si Si Si O O Si Si O Si O O O O O O Si O O Si O O O O Si O Si O Si O O O O O O Si O O O Si O Si O Si Si O Si O Si Si O O Si O O O O O O O Si O Si O O O O O O O O O Hf Hf Hf O O O Hf O Hf O Hf O Hf Hf Hf O O O Hf O O Hf Hf O O Hf Hf O O O Hf O O Hf O O Hf O O O O O Hf Hf O O Hf O O Hf O O Hf Hf O O O O O O O O O O O Hf O O O O O O Sr Dy O Dy Sr O Dy O O Sr O O Dy Sr O", "tags": "000110000011010101110110011001011111011101001111100011011110010010101010121212222212222122112112112121211122111211212122112212222111211211211122111111111111111111", "positions_angstrom": [[0.76, 0.581, 5.902], [4.452, 4.374, 8.068], [8.65, 3.185, 6.791], [6.872, 7.356, 15.262], [9.69, 5.008, 10.462], [4.683, 7.5, 6.601], [5.706, 1.906, 5.994], [0.191, 9.733, 6.608], [2.17, 0.05, 5.249], [8.631, 1.666, 6.202], [6.387, 10.031, 10.936], [2.578, 5.822, 9.214], [9.533, 9.768, 7.751], [2.174, 4.305, 12.878], [4.379, 6.017, 5.988], [10.494, 3.949, 11.352], [1.183, 1.844, 6.827], [10.28, 8.634, 11.469], [8.299, 5.235, 11.356], [10.166, 0.855, 13.266], [5.341, 3.475, 5.73], [5.713, 10.247, 9.462], [7.348, 4.611, 12.6], [3.704, 10.429, 7.504], [3.813, 7.754, 7.957], [5.807, 1.879, 14.143], [0.017, 6.383, 10.39], [9.352, 4.511, 7.395], [2.787, 3.875, 6.091], [2.453, 4.778, 14.466], [4.206, 8.718, 5.611], [1.145, 3.28, 12.203], [10.051, 10.016, 9.275], [10.072, 7.831, 17.752], [9.025, 1.189, 14.342], [6.513, 3.347, 11.986], [7.197, 1.58, 5.451], [5.637, 8.969, 11.868], [3.225, 4.374, 9.111], [6.719, 5.861, 16.062], [8.646, 0.603, 7.444], [3.774, 3.822, 10.519], [1.56, 3.396, 7.038], [2.054, 3.38, 8.584], [3.29, 7.272, 9.419], [6.932, 8.543, 16.434], [0.946, 7.576, 11.013], [3.439, 2.28, 10.864], [4.401, 7.12, 10.58], [7.62, 7.162, 7.75], [9.89, 1.242, 5.209], [4.726, 0.668, 8.534], [5.857, 1.998, 12.552], [1.904, 2.151, 11.315], [8.622, 8.436, 7.747], [9.463, 9.833, 10.767], [7.189, 6.754, 9.206], [3.764, 1.381, 9.596], [6.681, 0.862, 11.766], [9.582, 4.357, 8.991], [0.354, 4.46, 6.759], [0.718, 10.271, 13.724], [4.675, 0.869, 5.274], [4.265, 4.461, 6.443], [9.604, 0.622, 11.734], [3.661, 10.243, 5.879], [2.0, 8.17, 9.904], [8.454, 5.859, 7.166], [1.753, 7.263, 12.354], [5.608, 1.663, 7.611], [8.027, 4.156, 13.979], [6.298, 7.531, 6.863], [4.699, 7.163, 17.634], [6.955, 2.1, 23.554], [5.369, 7.62, 14.69], [5.517, 2.099, 22.028], [6.757, 2.149, 18.215], [10.773, 5.594, 22.024], [6.63, 10.848, 21.741], [9.4, 5.593, 23.492], [4.104, 7.354, 21.548], [10.767, 2.098, 22.025], [2.079, 7.056, 18.852], [5.515, 9.1, 22.033], [4.102, 10.852, 21.545], [8.103, 10.847, 23.126], [9.362, 3.838, 21.54], [3.817, 7.493, 19.479], [8.105, 7.346, 23.126], [8.106, 3.843, 23.124], [1.121, 2.057, 16.028], [8.062, 10.817, 17.775], [4.144, 9.104, 23.506], [3.611, 8.136, 15.949], [7.471, 4.28, 18.726], [9.356, 7.348, 21.541], [4.06, 10.701, 19.251], [9.393, 10.844, 19.374], [1.703, 9.099, 23.553], [10.103, 5.609, 19.78], [2.853, 7.348, 23.13], [9.243, 3.771, 19.45], [6.638, 3.847, 21.732], [10.631, 2.169, 19.853], [0.481, 10.798, 18.061], [3.936, 3.644, 19.294], [1.389, 3.846, 21.733], [6.961, 5.594, 23.553], [1.209, 2.281, 17.932], [2.972, 1.78, 18.834], [8.149, 7.584, 14.332], [2.854, 3.846, 23.127], [5.172, 3.781, 17.65], [2.752, 9.28, 19.772], [1.382, 7.348, 21.74], [5.344, 9.036, 19.794], [1.38, 10.849, 21.739], [9.226, 7.487, 19.462], [2.85, 10.85, 23.13], [9.396, 9.098, 23.496], [7.368, 7.113, 18.73], [6.804, 9.22, 18.292], [4.146, 2.099, 23.502], [4.111, 3.845, 21.544], [6.18, 5.698, 18.037], [6.63, 7.349, 21.742], [1.709, 5.596, 23.553], [10.767, 9.099, 22.026], [5.522, 5.596, 22.029], [1.664, 7.934, 16.29], [10.037, 3.546, 17.592], [10.595, 9.058, 19.935], [9.352, 10.849, 21.539], [7.326, 2.608, 16.358], [5.29, 2.104, 19.859], [6.956, 9.098, 23.556], [2.236, 4.081, 18.452], [8.127, 9.257, 19.77], [1.703, 2.102, 23.554], [4.903, 5.567, 19.764], [1.365, 8.921, 18.146], [3.603, 3.747, 14.987], [4.149, 5.597, 23.498], [9.396, 2.093, 23.498], [0.931, 4.755, 15.094], [3.398, 9.225, 14.324], [4.282, 1.808, 12.152], [0.877, 5.73, 17.335], [6.627, 7.104, 11.129], [8.135, 2.004, 19.648], [3.92, 7.626, 12.897], [2.717, 1.082, 14.474], [3.075, 6.299, 14.586], [5.853, 3.837, 15.27], [3.322, 9.605, 17.39], [7.881, 9.348, 10.692], [7.173, 10.744, 15.316], [5.594, 0.418, 17.867], [6.206, 5.745, 12.78], [9.714, 3.123, 15.319], [0.19, 7.961, 14.256], [0.42, 2.372, 13.344]]}, "notes_on_the_results": {"known_limit": "Where our DFT code holds a lanthanide's 4f shell in the core, it uses pslibrary's PAW files with an added f projector. That projector was set by agreement with VASP, so a repeat in VASP isn't wholly independent. "}, "run_times": ["melt and quench of 2 cells with the learned potential PET-MAD, 64 runs (162 atoms): 2,756 to 5,917 s each on 4 vCPUs (AMD EPYC, Intel Xeon).", "r²SCAN relaxation in our DFT code, 128 runs (162 atoms): 117 to 657 s each on 16 vCPUs (AMD EPYC, Intel Xeon).", "HSE06 single point in our DFT code, 3 runs (162 atoms): 577 to 1,061 s each on 16 vCPUs (AMD EPYC, Intel Xeon)."]}